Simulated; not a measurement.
{"property": "core-level binding energies and their shifts (XPS)", "surface": "α-cristobalite SiO₂(101) with 4.9 single silanols per nm²", "species": "HfF4 (hafnium tetrafluoride), adsorbed whole. Its Hf is bonded to 2 O of the surface. It accepts 2 hydrogen bonds.", "structure_from": "r²SCAN+rVV10 in our DFT code relaxed it, after a search with a learned potential. It's the lowest structure found in which the adsorbate stays whole, and its reactions, which may lead lower, weren't searched for. In that functional it lies at -1.69 eV from the clean slab and the free adsorbate.", "series": ["Core levels after adsorption of compounds of Hf on α-cristobalite SiO₂(101) with 4.9 single silanols per nm², changing the ligands", "Core levels after adsorption of the compounds MF4 on α-cristobalite SiO₂(101) with 4.9 single silanols per nm², changing the central atom M", "Core levels after adsorption of HfF4 on hydroxylated crystalline oxides, changing the oxide", "Core levels after adsorption of HfF4 on the metals, nitrides and oxides that meet in selective deposition, changing the surface"], "slab": "The slab was cut from the bulk crystal, with two sheets of tetrahedra. Its lowest layers are held at the bulk's places, and their cut bonds are capped with H. Its top was annealed with the learned potential PET-MAD-S 1.6, and r²SCAN+rVV10 then chose among several forms. Here its cell has 64 O, 32 Si, 16 H, Hf and 4 F in all, on 1.63 nm², which makes 0.61 of the added species per nm².", "definition": "A binding energy is the energy that takes one electron out of that atom's core shell, with the other electrons relaxed and the nuclei held, as in the main line of an X-ray photoelectron spectrum (XPS). It counts from the clean face's vacuum level, with the substrate's own lines held where they are on the clean face, as spectra are aligned in practice. A measured spectrum counts from the sample's Fermi level, and so lies several eV lower, so it's the distances between the lines here, the substrate's included, that compare with one. A shift is this line less the other, so that a positive one is a higher binding energy. Its initial-state part is the change in the depth of the shell's Kohn–Sham level without a hole, and its final-state part is the rest, which is negative where the hole is better screened. Satellites, multiplets and vibrations are left out.", "method": "Plane-wave PAW DFT in VASP 6.6.1, in r²SCAN, HSE06 and PBEsol, all on that one structure, with a cutoff of 450 eV, real-space projectors, Gaussian smearing of 0.05 eV, the Γ point, and the Coulomb kernel cut off across the vacuum. The PAW files are O, Si_GW, H, Hf_sv_GW and F. Each energy is the difference of two self-consistent total energies, with and without the hole (ΔSCF). The hole is spherical and has no spin, and the rest of the core is frozen. The runs have no spin. The electron leaves the slab. Our own classical correction turns the thin slab, with a hole in every cell, into a thick solid with one hole. It treats the hole as a charge in a layered dielectric (after Komsa and Pasquarello, Phys. Rev. Lett. 110, 095505, 2013), whose permittivity is the slab's own answer to a field in r²SCAN. With a hole the bands' fillings are held, with few or no empty bands, so VASP's warnings of too few bands and of their order are expected. The energy is minimised until a step gains under 3 meV, or for at most 16 steps (twice, if those still gain over 30), in PBEsol from the ground state's orbitals, and then in each other functional from the last one's. That aims at the state which grows out of the ground state, though where the hole pulls an empty level down, electrons can drift into it. Charges are Bader's, from critic2, and count the hole's own. They're only a rough guide to a shift, since a hole makes its atom's basin swell, and the border between two atoms of one element moves easily. So a species' gain of Bader electrons overstates what the hole draws from the slab, most of all where its atom is bonded to the surface. A bond here is a distance within about 0.4 Å of the sum of two covalent radii.", "scale": "The calculation gives only differences, so each functional is made to match one measured line of each element, which no shift depends on: Hf 4f7/2 at 14.2 eV from the Fermi level in hafnium (as given by the X-Ray Data Booklet), with HSE06 made to match r²SCAN on HfCl4 gas instead; F 1s at 694.31 eV in HF gas (as given by Beach, 1985); O 1s at 539.9 eV in H2O gas (as given by Ozaki et al., 2016); Si 2p3/2 at 107.1 eV in SiH4 gas (our estimate from the 107.3 eV that Ozaki et al., 2016 give for Si 2p, which we take for the doublet's centre). ", "known_errors": "Our lab check was on OH, water and small molecules on oxides, half of them on TiO₂. r²SCAN missed 14 measured shifts between two lines of one element in one sample by 0.30 eV on average, or 11% of their mean size (HSE06 by 0.31 eV and PBEsol by 0.29 eV), and by 1.1 at most, and had the right sign in 14 of the 14 of 0.2 eV or more. It missed 4 distances between lines of unlike elements by 0.34 eV on average, or 0.16% (HSE06 by 0.26 eV and PBEsol by 0.53 eV), and by 0.5 at most. That met our own marks. It had no case like this one, with such a species on this sort of substrate, so these values' errors may be larger. A transition metal's own line in a compound is less sure: r²SCAN missed 6 measured shifts of Ti, Cr, Fe and Co between gases by 0.45 eV on average, or 18% (HSE06 by 0.30 eV). The scale of Hf is set in a metallic crystal, and carries over to other materials less well. On such scales r²SCAN's binding energies of gases were off from measurements by -0.1 to +0.1 eV for Sn, -1.2 to -0.3 eV for Ti, -1.1 to -0.3 eV for Cr, +0.3 to +0.4 eV for Fe and +0.2 to +0.9 eV for Co (at most 0.3%), and no other element was tested. A distance between such a line and another element's has that error too, and shifts between like compounds should be surer. On the molecules by which we chose the PAW files, r²SCAN's shifts differed on average from those of all-electron PySCF, whose whole core relaxes, by 0.04 eV for Hf (2%; 3 molecules; 0.25 eV in the final-state part alone), 0.03 eV for F (3%; 8 molecules; 0.01 eV in the final-state part alone), 0.03 eV for O (2%; 8 molecules; 0.05 eV in the final-state part alone) and 0.18 eV for Si (7%; 6 molecules; 0.11 eV in the final-state part alone). In tests on a few insulators and semiconductors, a line moved by 0.03 eV on average and 0.16 at most with the holes twice as far apart, at the same coverage (21 holes, in PBEsol); by 0.03 eV on average and 0.10 at most with a thicker slab (9 holes, in PBEsol); by 0.01 eV on average and 0.08 at most with a finer k-mesh (15 holes, in PBEsol); by 0.03 eV on average and 0.13 at most with a cutoff of 600 eV and exact projectors (9 holes, in r²SCAN). Between our thin slabs of one compound, the distance of the substrate's own lines from each other varies by up to about 0.4 eV (0.7 in SrTiO₃). No shift of a surface species from a free molecule was checked against measurements, and such a one also has the error of the face's vacuum level. The lines are for this coverage, and include the field of the species in the other cells. In three PBEsol tests outside metals, a quarter of the coverage moved a line by 0.14 to 0.37 eV, or 14 to 27% of the species' change to the vacuum level. A line also depends on its structure: bonds 0.02 Å shorter moved one molecule's Hf 4f by 0.22 eV.", "substrate": {"about": "Its own lines are of a hole on one atom near the clean slab's middle, which is only 4 Å under its outermost atoms, moved by their initial-state shifts to the mean of that element's atoms there.", "binding_energy_eV": {"Si 2p3/2": {"r²SCAN": 108.64, "HSE06": 108.69, "PBEsol": 108.4}, "O 1s": {"r²SCAN": 537.97, "HSE06": 537.95, "PBEsol": 537.94}}, "electronic_permittivity_in_the_slab's_middle_in_r²SCAN": 2.2, "change_of_the_vacuum_level_from_the_clean_face's_in_r²SCAN_eV": 0.58}, "lines": [{"line": "Hf 4f7/2", "atom": "Hf1", "which_is": "Hf in HfF4, bonded to 4 F, and to 2 O of the surface", "atoms_like_it_with_itself": 1, "bond_lengths_ang": {"F": [1.89, 1.9, 1.95, 1.97], "surface O": [2.36, 2.37]}, "height_over_the_clean_face's_outermost_heavy_atom_ang": 1.5, "binding_energy_eV": {"r²SCAN": 23.64, "HSE06": 23.69, "PBEsol": 23.22}, "shifts": [{"from": "free HfF4's Hf bonded to 4 F", "eV": {"r²SCAN": -1.57, "HSE06": -1.59, "PBEsol": -1.63}, "initial-state_part_in_r²SCAN_eV": -0.51, "final-state_part_in_r²SCAN_eV": -1.06}], "in_r²SCAN": {"bader_charge_without_and_with_the_hole_e": [2.75, 3.02], "species'_gain_of_bader_electrons_with_the_hole": 0.19, "correction_for_the_hole's_images_already_included_eV": 2.22}}, {"line": "F 1s", "atom": "F2", "which_is": "F in HfF4, bonded to Hf", "atoms_like_it_with_itself": 4, "bond_lengths_ang": {"Hf": [1.9]}, "height_over_the_clean_face's_outermost_heavy_atom_ang": 2.7, "binding_energy_eV": {"r²SCAN": 690.95, "HSE06": 690.91, "PBEsol": 690.96}, "shifts": [{"from": "free HfF4's F bonded to Hf", "eV": {"r²SCAN": -1.65, "HSE06": -1.69, "PBEsol": -1.66}, "initial-state_part_in_r²SCAN_eV": -0.89, "final-state_part_in_r²SCAN_eV": -0.76}], "in_r²SCAN": {"bader_charge_without_and_with_the_hole_e": [-0.69, 0.06], "species'_gain_of_bader_electrons_with_the_hole": 0.11, "range_of_the_like_atoms'_initial-state_shifts_from_this_one_eV": [-0.08, 0.15], "correction_for_the_hole's_images_already_included_eV": 2.31}}, {"line": "O 1s", "atom": "O3", "which_is": "surface O bonded to H and Si, and to Hf of the species", "atoms_like_it_with_itself": 2, "bond_lengths_ang": {"H": [0.97], "Si": [1.66], "species Hf": [2.37]}, "height_over_the_clean_face's_outermost_heavy_atom_ang": 0.1, "binding_energy_eV": {"r²SCAN": 539.7, "HSE06": 539.7, "PBEsol": 539.6}, "shifts": [{"from": "the substrate's own line", "eV": {"r²SCAN": 1.73, "HSE06": 1.75, "PBEsol": 1.66}, "initial-state_part_in_r²SCAN_eV": 1.22, "final-state_part_in_r²SCAN_eV": 0.51}], "in_r²SCAN": {"bader_charge_without_and_with_the_hole_e": [-1.48, -0.86], "range_of_the_like_atoms'_initial-state_shifts_from_this_one_eV": [0.0, 0.23], "correction_for_the_hole's_images_already_included_eV": 2.07}}], "agreement_of_the_functionals": {"shifts_whose_sign_they_agree_on": 3, "shifts_whose_sign_they_disagree_on": 0, "their_mean_span": "0.06 eV, or 4% of the shifts' mean size"}, "clean_face's_top_atoms'_binding_energies_in_r²SCAN_eV": ["O bonded to H and Si, 0.3 Å deep: 538.52", "O bonded to 2 Si, 1.3 Å deep: 538.13", "O bonded to 2 Si, 1.9 Å deep: 538.04", "O bonded to 2 Si, 2.9 Å deep: 537.98"], "structure": {"about": "In Å, with z along the outward normal. The atoms with lines are numbered, and the rest of the species and the slab's nearest atoms follow.", "cell_ang": [[12.857, 0.0, 0.0], [-2.052, 12.692, 0.0], [0.0, 0.0, 21.0]], "atoms": ["Hf1 0.00 0.00 0.00", "F2 1.46 0.06 1.21", "O3 1.85 0.55 -1.39", "F 0.31 -1.76 -0.79", "F -1.42 -0.40 1.18", "F -0.41 1.91 -0.27", "H 2.62 0.42 -0.83", "Si 2.10 1.16 -2.91", "H 1.59 -2.70 -1.32", "H -1.36 3.14 -0.93", "H -1.98 0.90 -1.67", "O -1.52 0.05 -1.81", "O 0.74 1.94 -3.24", "O 3.38 2.13 -2.82", "O -2.04 3.61 -1.45", "O 2.29 -3.22 -1.77", "O 2.28 -0.03 -3.98", "O -0.89 -1.93 -3.41", "Si -1.75 -0.59 -3.34"]}, "run_times": ["the ground state of a slab in VASP, in PBEsol and then r²SCAN and then HSE06, with its answer to a field (117 atoms): 1,596 s on 16 vCPUs (AMD EPYC).", "a core hole of a slab in VASP, in PBEsol and then r²SCAN and then HSE06, 3 runs (117 atoms): 931 to 1,235 s each on 16 vCPUs (AMD EPYC)."]}